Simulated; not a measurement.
{"formula": "RbAgYCl5", "space_group": "C2/c", "property": "band gap", "method": {"name": "HSE06, without phonons or spin–orbit coupling, but for the values that name the coupling", "program": "dft"}, "values": {"band_gap_eV": 4.88, "gap_type": "direct", "valence_top_at": "Γ", "conduction_bottom_at": "Γ", "least_direct_gap_eV": 4.88, "band_gap_with_spin_orbit_eV": 4.85}, "structure": {"cell": {"a": 8.397, "b": 12.136, "c": 9.745, "beta": 106.89}, "sites": [["Rb", "4e", 0, 0.3557, 0.25], ["Ag", "4e", 0, 0.669, 0.25], ["Y", "4a", 0, 0, 0], ["Cl", "4e", 0, 0.0847, 0.25], ["Cl", "8f", 0.1128, 0.1938, 0.5991], ["Cl", "8f", 0.1897, 0.4364, 0.9643]], "relaxed_in": "r²SCAN+rVV10", "starting_structure": "a calculated one from the Alexandria database"}, "ground_state": {"method": "r²SCAN+rVV10", "program": "dft", "energy_above_hull_meV_per_atom": 52, "band_gap_eV": 3.83, "magnetic_order": "none"}, "notes_on_the_results": {"notes": ["The gap with spin–orbit coupling is HSE06's, less the 0.03 eV that the coupling takes from the gap in r²SCAN on this structure."], "on_the_method": {"known_error": "In our tests on ten ionic halides to which it gave 4 to 6 eV, HSE06 was 1.1 to 2.6 eV narrower than the measured band gap."}}, "run_times": {"this_property": ["HSE06 single point with band energies (16 atoms, 12 k-points, bands at 4 k-points): 27 s on 16 vCPUs (Intel Xeon).", "r²SCAN single point (16 atoms, 3×3×3 k-mesh): 18 s on 4 vCPUs (Intel Xeon).", "r²SCAN single point (16 atoms, 100 k-points): 16 s on 16 vCPUs (Intel Xeon).", "r²SCAN single point with band energies (16 atoms, 3×3×3 k-mesh, bands at 55 k-points): 18 s on 16 vCPUs (Intel Xeon).", "r²SCAN single point with band energies (16 atoms, 3×3×3 k-mesh, bands at 5 k-points): 20 s on 4 vCPUs (Intel Xeon).", "r²SCAN+SOC single point with band energies (16 atoms, 3×3×3 k-mesh, with a search for the band edges over many further k-points): 15 s on 16 vCPUs (Intel Xeon).", "Together these used 23 vCPU-minutes.", "Of these, the runs added for a study of the band edges with spin–orbit coupling (methods run: r²SCAN, r²SCAN+SOC) used 16 vCPU-minutes.", "A calculation may also rest on runs that weren't added for it."]}}